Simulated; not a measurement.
{"series": "Ions by the loss of Ph from BPhX2, in the gas", "what_changes": "the ligand X", "about": "These values are gathered from the members' own records, and the series may have further members that aren't given here. A pair of members is compared in the methods that have both. The methods disagree on it if two put it in opposite orders, each by more than any stated margin, and it's otherwise too close to tell if one is within that margin. Signs are counted likewise. A percentage is null where the mean size is within the margin. Agreement between methods doesn't show that they're right.", "quantities": [{"quantity": "the threshold at 0 K of dissociative attachment, with the electron on what is lost, in eV", "methods_and_checks": ["A threshold is the least energy that an electron has to bring for the parts at rest, with no barrier or resonance calculated, and a negative one means that the step gives out energy. Single points in PySCF, in a triple-zeta basis with diffuse functions (quadruple zeta for CCSD(T)), on ωB97X-D3(BJ) structures, with a shared spin–orbit shift and, unless the value is vertical, zero-point energy. A member may never have been made. Each ion has the lowest form that any start reached. Other isomers weren't searched for, and may lie lower. Thresholds of attachment aren't checked against measurements."], "members": [{"member": "e⁻ + BH2Ph → BH2 + Ph⁻ (X = H)", "ωB97M-V": 4.07, "PBE0-D3(BJ)": 4.11, "r²SCAN-D4": 3.96, "B2GP-PLYP-D3(BJ)": 4.06, "CCSD(T)": 4.01}, {"member": "e⁻ + BMe2Ph → BMe2 + Ph⁻ (X = Me)", "ωB97M-V": 3.92, "PBE0-D3(BJ)": 3.9, "r²SCAN-D4": 3.74, "B2GP-PLYP-D3(BJ)": 3.92, "CCSD(T)": 3.89}, {"member": "e⁻ + BPhCl2 → BCl2 + Ph⁻ (X = Cl)", "ωB97M-V": 4.06, "PBE0-D3(BJ)": 4.05, "r²SCAN-D4": 3.87, "B2GP-PLYP-D3(BJ)": 4.07, "CCSD(T)": 4.01}], "agreement": {"margin": 0.05, "all methods": {"on_each_member's_sign": {"agree": 3, "disagree": 0}, "on_each_pair's_order": {"agree": 2, "disagree": 0, "too_close_to_tell": 1}}, "PBE0-D3(BJ) against ωB97M-V": {"on_each_member's_sign": {"agree": 3, "disagree": 0}, "on_each_pair's_order": {"agree": 2, "disagree": 0, "too_close_to_tell": 1}, "mean_difference": 0.00333, "mean_absolute_difference_as_percent_of_the_mean_size": 0.6, "mean_absolute_difference_in_changes_between_members_as_percent_of_their_mean_size": 40.0}, "r²SCAN-D4 against ωB97M-V": {"on_each_member's_sign": {"agree": 3, "disagree": 0}, "on_each_pair's_order": {"agree": 2, "disagree": 0, "too_close_to_tell": 1}, "mean_difference": -0.16, "mean_absolute_difference_as_percent_of_the_mean_size": 4.0, "mean_absolute_difference_in_changes_between_members_as_percent_of_their_mean_size": 53.3}, "B2GP-PLYP-D3(BJ) against ωB97M-V": {"on_each_member's_sign": {"agree": 3, "disagree": 0}, "on_each_pair's_order": {"agree": 2, "disagree": 0, "too_close_to_tell": 1}, "mean_difference": 0.0, "mean_absolute_difference_as_percent_of_the_mean_size": 0.2, "mean_absolute_difference_in_changes_between_members_as_percent_of_their_mean_size": 13.3}, "CCSD(T) against ωB97M-V": {"on_each_member's_sign": {"agree": 3, "disagree": 0}, "on_each_pair's_order": {"agree": 2, "disagree": 0, "too_close_to_tell": 1}, "mean_difference": -0.0467, "mean_absolute_difference_as_percent_of_the_mean_size": 1.2, "mean_absolute_difference_in_changes_between_members_as_percent_of_their_mean_size": 20.0}}}, {"quantity": "the threshold at 0 K of dissociative ionisation, in eV", "methods_and_checks": ["A threshold is the least energy that an electron has to bring for the parts at rest, with no barrier or resonance calculated, and a negative one means that the step gives out energy. Single points in PySCF, in a triple-zeta basis with diffuse functions (quadruple zeta for CCSD(T)), on ωB97X-D3(BJ) structures, with a shared spin–orbit shift and, unless the value is vertical, zero-point energy. A member may never have been made. Each ion has the lowest form that any start reached. Other isomers weren't searched for, and may lie lower. The check that follows covers only the members that are marked as within it. On 16 measured thresholds of dissociative ionisation (of halomethanes, three hydrides and three carbonyls), ωB97M-V is off by a mean of 0.25 eV (2.1%), which passes the limit of 3% that was set beforehand, as do its trends."], "members": [{"member": "e⁻ + BH2Ph → BH2⁺ + Ph + 2 e⁻ (X = H)", "ωB97M-V": 13.36, "PBE0-D3(BJ)": 13.45, "r²SCAN-D4": 13.36, "B2GP-PLYP-D3(BJ)": 13.33, "CCSD(T)": 13.35}, {"member": "e⁻ + BMe2Ph → BMe2⁺ + Ph + 2 e⁻ (X = Me)", "ωB97M-V": 10.91, "PBE0-D3(BJ)": 10.89, "r²SCAN-D4": 10.71, "B2GP-PLYP-D3(BJ)": 10.97, "CCSD(T)": 11.08}, {"member": "e⁻ + BPhCl2 → BCl2⁺ + Ph + 2 e⁻ (X = Cl)", "ωB97M-V": 12.39, "PBE0-D3(BJ)": 12.41, "r²SCAN-D4": 12.21, "B2GP-PLYP-D3(BJ)": 12.43, "CCSD(T)": 12.47}], "agreement": {"margin": 0.05, "all methods": {"on_each_member's_sign": {"agree": 3, "disagree": 0}, "on_each_pair's_order": {"agree": 3, "disagree": 0}}, "PBE0-D3(BJ) against ωB97M-V": {"on_each_member's_sign": {"agree": 3, "disagree": 0}, "on_each_pair's_order": {"agree": 3, "disagree": 0}, "mean_difference": 0.03, "mean_absolute_difference_as_percent_of_the_mean_size": 0.4, "mean_absolute_difference_in_changes_between_members_as_percent_of_their_mean_size": 4.5}, "r²SCAN-D4 against ωB97M-V": {"on_each_member's_sign": {"agree": 3, "disagree": 0}, "on_each_pair's_order": {"agree": 3, "disagree": 0}, "mean_difference": -0.127, "mean_absolute_difference_as_percent_of_the_mean_size": 1.0, "mean_absolute_difference_in_changes_between_members_as_percent_of_their_mean_size": 8.2}, "B2GP-PLYP-D3(BJ) against ωB97M-V": {"on_each_member's_sign": {"agree": 3, "disagree": 0}, "on_each_pair's_order": {"agree": 3, "disagree": 0}, "mean_difference": 0.0233, "mean_absolute_difference_as_percent_of_the_mean_size": 0.4, "mean_absolute_difference_in_changes_between_members_as_percent_of_their_mean_size": 3.7}, "CCSD(T) against ωB97M-V": {"on_each_member's_sign": {"agree": 3, "disagree": 0}, "on_each_pair's_order": {"agree": 3, "disagree": 0}, "mean_difference": 0.08, "mean_absolute_difference_as_percent_of_the_mean_size": 0.7, "mean_absolute_difference_in_changes_between_members_as_percent_of_their_mean_size": 7.3}}}, {"quantity": "the threshold at 0 K of dissociative attachment, with the electron on what remains, in eV", "methods_and_checks": ["A threshold is the least energy that an electron has to bring for the parts at rest, with no barrier or resonance calculated, and a negative one means that the step gives out energy. Single points in PySCF, in a triple-zeta basis with diffuse functions (quadruple zeta for CCSD(T)), on ωB97X-D3(BJ) structures, with a shared spin–orbit shift and, unless the value is vertical, zero-point energy. A member may never have been made. Each ion has the lowest form that any start reached. Other isomers weren't searched for, and may lie lower. Thresholds of attachment aren't checked against measurements."], "members": [{"member": "e⁻ + BH2Ph → BH2⁻ + Ph (X = H)", "note": "The singlet of BH2⁻ lies too close to its triplet to be sure of its spin.", "ωB97M-V": 4.93, "PBE0-D3(BJ)": 4.62, "r²SCAN-D4": 4.33, "B2GP-PLYP-D3(BJ)": 4.98, "CCSD(T)": 4.87}, {"member": "e⁻ + BMe2Ph → BMe2⁻ + Ph (X = Me)", "ωB97M-V": 4.98, "PBE0-D3(BJ)": 4.93, "r²SCAN-D4": 4.75, "B2GP-PLYP-D3(BJ)": 5.02, "CCSD(T)": 4.84}, {"member": "e⁻ + BPhCl2 → BCl2⁻ + Ph (X = Cl)", "ωB97M-V": 3.76, "PBE0-D3(BJ)": 3.8, "r²SCAN-D4": 3.64, "B2GP-PLYP-D3(BJ)": 3.91, "CCSD(T)": 3.69}], "agreement": {"margin": 0.05, "all methods": {"on_each_member's_sign": {"agree": 3, "disagree": 0}, "on_each_pair's_order": {"agree": 2, "disagree": 0, "too_close_to_tell": 1}}, "PBE0-D3(BJ) against ωB97M-V": {"on_each_member's_sign": {"agree": 3, "disagree": 0}, "on_each_pair's_order": {"agree": 2, "disagree": 0, "too_close_to_tell": 1}, "mean_difference": -0.107, "mean_absolute_difference_as_percent_of_the_mean_size": 2.9, "mean_absolute_difference_in_changes_between_members_as_percent_of_their_mean_size": 28.7}, "r²SCAN-D4 against ωB97M-V": {"on_each_member's_sign": {"agree": 3, "disagree": 0}, "on_each_pair's_order": {"agree": 2, "disagree": 0, "too_close_to_tell": 1}, "mean_difference": -0.317, "mean_absolute_difference_as_percent_of_the_mean_size": 6.9, "mean_absolute_difference_in_changes_between_members_as_percent_of_their_mean_size": 39.3}, "B2GP-PLYP-D3(BJ) against ωB97M-V": {"on_each_member's_sign": {"agree": 3, "disagree": 0}, "on_each_pair's_order": {"agree": 2, "disagree": 0, "too_close_to_tell": 1}, "mean_difference": 0.08, "mean_absolute_difference_as_percent_of_the_mean_size": 1.8, "mean_absolute_difference_in_changes_between_members_as_percent_of_their_mean_size": 9.0}, "CCSD(T) against ωB97M-V": {"on_each_member's_sign": {"agree": 3, "disagree": 0}, "on_each_pair's_order": {"agree": 2, "disagree": 0, "too_close_to_tell": 1}, "mean_difference": -0.09, "mean_absolute_difference_as_percent_of_the_mean_size": 2.0, "mean_absolute_difference_in_changes_between_members_as_percent_of_their_mean_size": 6.6}}}]}